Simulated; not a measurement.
{"formula": "HfTi2Ni2Pd2As4", "space_group": "Pm", "property": "relaxed structure and formation energy", "method": {"name": "r²SCAN", "program": "dft", "known_error": "On compounds other than oxides and halides in our tests, it missed measured formation enthalpies by 0.06 eV per atom and volumes by 1.6% on average. Its competing phases and elements may have used any of our builds. Put on one zero, their energies agreed within 0.13 meV per atom in nine of ten, but about one magnetic run in fifty ended in another state."}, "notes": ["A learned potential took the relaxation's first steps, and DFT finished it. No distortion of lower symmetry was looked for, except any that an order of spins or orbitals brings, so the crystal may be unstable against one.", "The values with spin–orbit coupling rest on a further run, with no atom moved. All the others leave it out.", "The hull is built from a list of measured and predicted phases of these elements, in the same method. Most of those were relaxed by a learned potential and then loosely by DFT, which in a few left the potential's cell as it was.", "In our tests the cohesive energies of 22 transition metals missed by 0.4 eV per atom on average, and a compound carries its elements' errors in proportion.", "A label such as Ti1 counts that element's sites, in the structure's order.", "The formation energy is relative to hcp Hf, ω-Ti (lower in r²SCAN than its usual form), ferromagnetic fcc Ni, fcc Pd (ferromagnetic in r²SCAN, unlike the real metal; the moments lower that metal by about 10 meV per Pd atom) and black As (not its usual form).", "Our list of phases has no other structure of this formula, so none was compared."], "caution": "Some of these results are doubtful; see the notes after them.", "structure": {"cell": {"a": 6.331, "b": 3.786, "c": 7.307, "beta": 90.07}, "sites": [["Hf", "1a", 0, 0, 0], ["Ti", "1b", 0.0693, 0.5, 0.6257], ["Ti", "1b", 0.5618, 0.5, 0.4846], ["Ni", "1b", 0.16, 0.5, 0.2539], ["Ni", "1b", 0.6756, 0.5, 0.8631], ["Pd", "1a", 0.3823, 0, 0.7428], ["Pd", "1a", 0.8974, 0, 0.3719], ["As", "1a", 0.299, 0, 0.4047], ["As", "1a", 0.7793, 0, 0.6894], ["As", "1b", 0.2959, 0.5, 0.9498], ["As", "1b", 0.7474, 0.5, 0.177]], "relaxed_in": "r²SCAN", "before_relaxation": {"source": "a calculated one from the Open Quantum Materials Database", "space_group": "Pm", "cell": {"a": 6.335, "b": 3.804, "c": 7.378, "beta": 90.07}, "sites": [["Hf", "1a", 0, 0, 0], ["Ti", "1b", 0.0714, 0.5, 0.6264], ["Ti", "1b", 0.5637, 0.5, 0.4876], ["Ni", "1b", 0.1629, 0.5, 0.2535], ["Ni", "1b", 0.6798, 0.5, 0.8648], ["Pd", "1a", 0.384, 0, 0.7449], ["Pd", "1a", 0.8967, 0, 0.37], ["As", "1a", 0.3009, 0, 0.4067], ["As", "1a", 0.782, 0, 0.6881], ["As", "1b", 0.2988, 0.5, 0.9507], ["As", "1b", 0.743, 0.5, 0.1786]]}}, "values": {"formation_energy_eV_per_atom": -0.754, "energy_above_hull_meV_per_atom": 38, "cohesive_energy_eV_per_atom": 4.82, "band_gap_eV": 0.0, "states_at_fermi_level_per_eV_per_atom": 0.18, "unenhanced_sommerfeld_coefficient_mJ_per_K2_per_mol_of_atoms": 0.43, "density_g_per_cm3": 8.57, "volume_Å3_per_atom": 15.92, "magnetic_order": "none", "formation_energy_with_spin_orbit_eV_per_atom": -0.753, "band_gap_with_spin_orbit_eV": 0.0, "states_at_fermi_level_with_spin_orbit_per_eV_per_atom": 0.18, "dimensions_of_bonding": 3, "is_polar": true, "nearest_neighbours_Å": {"Ni–As": 2.34, "Pd–As": 2.44, "Ti–As": 2.54, "Hf–As": 2.66}, "neighbours": {"Hf": "5 As (1 at 2.66, 2 at 2.69 and 2 at 2.80 Å), 2 Pd at 2.79 and 3.07 Å, 4 Ni (2 at 2.84 and 2 at 2.97 Å) and 2 Ti at 3.36 Å [1 more As at 3.51 Å]", "Ti1": "5 As (2 at 2.68, 1 at 2.77 and 2 at 2.88 Å), 2 Ni at 2.78 and 3.04 Å, 4 Pd (2 at 2.86 and 2 at 2.87 Å), 2 Ti at 3.29 and 3.37 Å and 2 Hf at 3.36 Å", "Ti2": "5 As (1 at 2.54, 2 at 2.59 and 2 at 2.78 Å), 2 Ni at 2.86 and 3.05 Å, 4 Pd (2 at 2.91 and 2 at 2.96 Å) and 2 Ti at 3.29 and 3.37 Å", "Ni1": "4 As (2 at 2.36, 1 at 2.38 and 1 at 2.67 Å), 2 Pd at 2.66 Å, 2 Ti at 2.78 and 3.05 Å and 2 Hf at 2.84 Å [NiAs₄ tetrahedron, uneven bonds, angles 99 to 118°]", "Ni2": "4 As (1 at 2.34, 2 at 2.37 and 1 at 2.49 Å), 2 Pd at 2.79 Å, 2 Ti at 2.86 and 3.04 Å and 2 Hf at 2.97 Å", "Pd1 and Pd2": "4 As at 2.44 to 2.55 Å, 2 Ni at 2.66 to 2.79 Å, 4 Ti at 2.86 to 2.96 Å and 1 Hf at 2.79 to 3.07 Å", "As1": "2 Ni at 2.36 Å, 2 Pd at 2.53 and 2.55 Å and 4 Ti (2 at 2.59 and 2 at 2.88 Å)", "As2": "2 Ni at 2.37 Å, 2 Pd at 2.44 and 2.54 Å, 1 Hf at 2.66 Å and 4 Ti (2 at 2.68 and 2 at 2.78 Å)", "As3": "2 Ni at 2.38 and 2.49 Å, 2 Pd at 2.48 Å, 2 Hf at 2.69 Å and 1 Ti at 2.77 Å", "As4": "2 Ni at 2.34 and 2.67 Å, 1 Ti at 2.54 Å, 2 Pd at 2.55 Å and 2 Hf at 2.80 Å"}, "shortest_distances_of_other_pairs_Å": {"Hf–Hf": 3.79, "Ni–Ni": 3.79, "Pd–Pd": 3.79}, "lowest_mixture_of_other_formulas": [{"formula": "Ti3Ni4As4", "space_group": "Pm", "share_of_atoms": 0.5, "formation_energy_eV_per_atom": -0.76, "structure_is_from": "OQMD"}, {"formula": "Hf3Pd4As4", "space_group": "Pm", "share_of_atoms": 0.283, "formation_energy_eV_per_atom": -0.847, "structure_is_from": "OQMD"}, {"formula": "HfPd5As", "space_group": "P4/mmm", "share_of_atoms": 0.097, "formation_energy_eV_per_atom": -0.684, "structure_is_from": "Alexandria"}, {"formula": "TiAs", "space_group": "P6_3/mmc", "share_of_atoms": 0.091, "formation_energy_eV_per_atom": -1.06, "structure_is_from": "the Materials Project"}, {"formula": "PdAs2", "space_group": "Pa-3", "share_of_atoms": 0.03, "formation_energy_eV_per_atom": -0.345, "structure_is_from": "the Materials Project"}], "energy_above_that_mixture_meV_per_atom": 38}, "notes_on_the_results": {"notes": ["The states at the Fermi level are averaged over about 0.1 eV. Its bands overlap so little that this average may be what gives it most of them, so they and the Sommerfeld coefficient are only rough.", "Through its 5 As, Hf shares edges with 2 Hf, 2 Ti, 4 Ni and 2 Pd, and corners with 4 Ti, 2 Ni and 6 Pd. Through its 5 As, Ti1 shares edges with 2 Hf, 4 Ti, 2 Ni and 4 Pd, and corners with 4 Ti (Ti–As–Ti 133 to 137°), 6 Ni and 2 Pd. Through its 5 As, Ti2 shares edges with 4 Ti, 2 Ni and 4 Pd, and corners with 4 Hf, 4 Ti (Ti–As–Ti 133 to 137°), 6 Ni and 2 Pd. Through its 4 As, Ni1 shares edges with 2 Hf, 2 Ti and 2 Pd, and corners with 6 Ti, 4 Ni (Ni–As–Ni 107 to 126°) and 4 Pd. Through its 4 As, Ni2 shares edges with 2 Hf, 2 Ti and 2 Pd, and corners with 2 Hf, 6 Ti, 4 Ni (Ni–As–Ni 106 to 126°) and 4 Pd. Through its 4 As, each Pd shares edges with 1 Hf, 4 Ti and 2 Ni, and corners with 3 Hf, 2 Ti, 4 Ni and 4 Pd (Pd–As–Pd 96 to 117°).", "No lower state came from starting with parallel or opposed spins.", "It has no gap, as the valence and conduction bands overlap, by at least 0.20 eV.", "With spin–orbit coupling it has no gap, as the valence and conduction bands overlap by at least 0.18 eV. Without it there is none, as they overlap by at least 0.20 eV. The two overlaps come from different k-points, so a change in them needn't all be the coupling's.", "Its bands, in r²SCAN, touch or overlap only slightly, and that functional can close a real gap."]}, "run_times": {"relaxation_and_ground_state": ["The learned potential PET-OMat, first guess at the structure, which DFT may not use (11 atoms): 9 s on 4 vCPUs (AMD EPYC).", "r²SCAN single point, 4 runs (11 atoms): from 13 s (192 k-points, light settings) to 16 s (48 k-points, spin-polarised) on 4 vCPUs (AMD EPYC), summing to 57 s.", "r²SCAN single point, 9 runs: from 21 s (11 atoms, 192 k-points, spin-polarised, light settings) to 1.8 min (22 atoms, 96 k-points, spin-polarised, light settings) on 16 vCPUs, summing to 7.3 min.", "r²SCAN relaxation (11 atoms, 216 k-points, 6 steps): 23 s on 16 vCPUs (AMD EPYC).", "r²SCAN single point with band energies, 4 runs (11 atoms, 270 k-points): from 18 s (bands at 20 k-points) to 75 s (bands at 1,148 k-points) on 16 vCPUs, summing to 2.3 min.", "r²SCAN single point with density of states (11 atoms, 96 k-points, 768-point k-mesh for the density of states): 28 s on 16 vCPUs (Intel Xeon).", "r²SCAN+SOC single point with density of states (11 atoms, 96 k-points, 768-point k-mesh for the density of states): 74 s on 16 vCPUs (Intel Xeon).", "r²SCAN+SOC single point with band energies (11 atoms, 96 k-points, bands at 15 k-points): 36 s on 16 vCPUs (Intel Xeon).", "Together these used 3.3 vCPU-hours."]}}